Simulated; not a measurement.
{"formula": "BaBiAs", "space_group": "P2_1/m", "property": "relaxed structure and formation energy", "method": {"name": "r²SCAN+rVV10", "program": "our DFT code", "known_error": "On compounds with a large volume per atom in our tests, it missed measured formation enthalpies by 0.06 eV per atom and volumes by 1.7% on average. Its competing phases and elements may have used any of our builds. Put on one zero, their energies agreed within 0.13 meV per atom in nine of ten, but about one magnetic run in fifty ended in another state."}, "notes": ["A learned potential took the relaxation's first steps, and DFT finished it. No distortion of lower symmetry was looked for, except any that an order of spins or orbitals brings, so the crystal may be unstable against one.", "The values with spin–orbit coupling rest on a further run, with no atom moved. All the others leave it out. In our tests on six compounds, our DFT code and VASP differed by 0.01 eV per atom on average in the coupling's effect on the formation energy.", "The hull is built from a list of measured and predicted phases of these elements, in the same method. Most of those were relaxed by a learned potential and then loosely by DFT, which in a few left the potential's cell as it was.", "Without spin–orbit coupling, which lowers free atoms of Tl, Pb, Bi and Po, the cohesive energy is too high.", "The states at the Fermi level are averaged over about 0.1 eV.", "The formation energy is relative to bcc Ba, rhombohedral Bi and grey As.", "Our list of phases has no other structure of this formula, so none was compared."], "values": {"formation_energy_eV_per_atom": -0.91, "energy_above_hull_meV_per_atom": 1, "cohesive_energy_eV_per_atom": 3.52, "band_gap_eV": 0.0, "states_at_fermi_level_per_eV_per_atom": 0.37, "unenhanced_sommerfeld_coefficient_mJ_per_K2_per_mol_of_atoms": 0.88, "density_g_per_cm3": 6.92, "volume_Å3_per_atom": 33.71, "magnetic_order": "none", "formation_energy_with_spin_orbit_eV_per_atom": -0.921, "band_gap_with_spin_orbit_eV": 0.0, "states_at_fermi_level_with_spin_orbit_per_eV_per_atom": 0.36, "dimensions_of_bonding": 3, "is_polar": false, "nearest_neighbours_Å": {"As–As": 2.55, "Bi–Bi": 3.04, "Ba–As": 3.44}, "neighbours": {"Ba": "6 As (2 at 3.44, 2 at 3.45 and 2 at 3.46 Å) and 4 Bi (1 at 3.70, 1 at 3.76 and 2 at 3.80 Å)", "Bi": "4 Bi (2 at 3.04 and 2 at 3.40 Å) and 4 Ba (1 at 3.70, 1 at 3.76 and 2 at 3.80 Å)", "As": "2 As at 2.55 Å (121° apart) and 6 Ba (2 at 3.44, 2 at 3.45 and 2 at 3.46 Å)"}, "lowest_mixture_of_other_formulas": [{"formula": "Ba3As4", "space_group": "Fdd2", "share_of_atoms": 0.583, "formation_energy_eV_per_atom": -1.213, "structure_is_by_analogy": true}, {"formula": "BaBi2", "space_group": "P2_1/m", "share_of_atoms": 0.25, "formation_energy_eV_per_atom": -0.817, "structure_is_by_analogy": true}, {"formula": "Bi", "share_of_atoms": 0.167}], "energy_above_that_mixture_meV_per_atom": 1}, "structure": {"cell": {"a": 4.652, "b": 4.438, "c": 10.034, "beta": 102.46}, "sites": [["Ba", "2e", 0.0913, 0.25, 0.1942], ["Bi", "2e", 0.7194, 0.25, 0.4916], ["As", "2e", 0.471, 0.25, 0.936]], "relaxed_in": "r²SCAN+rVV10", "before_relaxation": {"source": "a guess, made by putting other elements into another crystal's structure, and relaxing or resizing it with learned potentials", "space_group": "P2_1/m", "cell": {"a": 4.705, "b": 4.433, "c": 10.033, "beta": 102.67}, "sites": [["Ba", "2e", 0.0921, 0.25, 0.1946], ["Bi", "2e", 0.7213, 0.25, 0.4918], ["As", "2e", 0.467, 0.25, 0.9342]]}}, "notes_on_the_results": {"notes": ["Through its 6 As, Ba shares faces with 4 Ba, edges with 6 Ba, and corners with 4 Ba (Ba–As–Ba 137°). That count leaves out Bi.", "The relaxed crystal is itself among the listed phases, one built by analogy with a form of BaSbAs.", "No moments survive from a start with parallel spins."]}, "run_times": {"relaxation_and_ground_state": ["The learned potential PET-MAD, first guess at the structure, which DFT may not use (6 atoms): 12 s on 4 vCPUs (AMD EPYC).", "Our DFT code, r²SCAN+rVV10 single point, 2 runs (6 atoms): 10 s (168 k-points, light settings) and 14 s (48 k-points, spin-polarised) on 4 vCPUs (AMD EPYC).", "Our DFT code, r²SCAN+rVV10 single point (6 atoms, 168 k-points, spin-polarised, light settings): 10 s on 16 vCPUs (AMD EPYC).", "Our DFT code, r²SCAN+rVV10 relaxation, 2 runs (6 atoms): 18 s (196 k-points, 9 steps) and 30 s (432 k-points, 7 steps) on 16 vCPUs (AMD EPYC).", "Our DFT code, r²SCAN+rVV10 single point with band energies (6 atoms, 252 k-points, bands at 335 k-points): 11 s on 16 vCPUs (AMD EPYC).", "Our DFT code, r²SCAN+rVV10 single point with density of states (6 atoms, 96 k-points, 768-point k-mesh for the density of states): 12 s on 16 vCPUs (AMD EPYC).", "Our DFT code, r²SCAN+rVV10+SOC single point with density of states (6 atoms, 96 k-points, 768-point k-mesh for the density of states): 29 s on 16 vCPUs (AMD EPYC).", "Together these used 32 vCPU-minutes."]}}